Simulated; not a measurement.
{"material": "amorphous SiO₂/largely crystalline HfO₂ with an oxide layer of 75% Ge and 25% Th", "family": "dipole layers between amorphous silica and largely crystalline hafnia", "design": {"dopant": "Ge", "codopant": "Th", "share": 25}, "added_cations_1e14_per_cm2": {"Ge": 5.44, "Th": 1.81}, "method": "Learned potentials made this structure. NEP89 quenched the two films, and PET-MAD relaxed them, and then, with every mass set to 25 u, melted the middle of the stack at 5000 K, held it at 3200 K for 4.5 ps, cooled it to 1400 K in 9 ps and then to 100 K, and relaxed it. r²SCAN at 500 eV (PAW, Γ point, dipole correction) then relaxed it for up to 12 steps, towards 0.12 eV/Å. Atoms tagged 0 stayed where the potentials put them, and those tagged 2 moved as one body. The undoped stacks' and crystalline oxides' values were calculated beforehand in the DFT code, with the same PAW files. A threshold shift is the vacuum step of a blank, which is the same stack with a layer of HfO₂, less this stack's.", "check_against_measurements": "This method missed its check: for six elements, differences between mean shifts were 0.32 V off, where 0.25 was allowed and predicting no change gives 0.44. That supports a large change's direction, and not its size. The other quantities are unchecked. No measured shift was compared for Ge. No measured shift was compared for Th.", "limits": "There is no silicon channel, gate metal or fixed charge, and the layer was put at the interface by hand. The potentials have no explicit long-range electrostatics. PET-MAD's energies favour large dipoles more than r²SCAN's do, so it probably exaggerates differences between layers. The slab's free faces can set its gap. The melt's height is fixed by an assumed volume for each oxide, which the added thickness mostly repeats.", "note": "This is one small glass. Its step scatters from glass to glass by 0.6 to 1.2 V, depending on the layer, so only the mean of many is a prediction. A state's shares are as the DFT code divides it among the atoms, and another division would give other shares.", "zero_of_the_shifts": "The blank only adds HfO₂ to HfO₂, which should shift nothing, yet its vacuum step lies 0.26 ± 0.05 V from that of the stack with no layer, for an unknown cause. So the zero of these shifts is unsure by about that much, and those from the blank were mostly more negative than the measured ones. This layer's mean shift is negative from the blank and positive from the stack with no layer, so the calculation doesn't show which way it moves a threshold.", "threshold_shift_of_all_cells_V": {"mean": -0.106, "standard_error": 0.07, "cells": 124, "mean_from_the_stack_with_no_layer": 0.166}, "r2SCAN": {"vacuum_step_hafnia_less_silica_eV": -0.363, "slab_gap_eV": 4.375, "highest_filled_state_shares": {"Si": 0.0, "O": 0.94, "Hf": 0.05, "Ge": 0.01, "Th": 0.0}, "lowest_empty_state_shares": {"Si": 0.0, "O": 0.51, "Hf": 0.32, "Ge": 0.11, "Th": 0.06}, "threshold_shift_V": -0.033, "largest_force_left_eV_per_angstrom": 0.114, "dopants": {"Ge": {"effective_coordination_number": 4.38, "oxygen_bond_angstrom": 1.789, "share_of_its_oxygens_on_Si": 0.14, "share_of_its_oxygens_on_Hf": 0.68}, "Th": {"effective_coordination_number": 5.28, "oxygen_bond_angstrom": 2.334, "share_of_its_oxygens_on_Si": 0.09, "share_of_its_oxygens_on_Hf": 0.55}}, "Si_O_Si_bridges": 43, "oxygens_on_one_Si": 10, "O_O_bonds": 0}, "structure_from_the_learned_potentials": {"cell_angstrom": [10.5, 10.5, 30.0], "elements": "Si O O Si Si Si Si O O Si Si O Si O O O O O O Si O O Si O O O O Si O Si O Si O O O O O O Si O O O Si O Si O Si Si O Si O Si Si O O Si O O O O O O O Si O Si O O O O O O O O O O Hf O O O O O O Hf Hf O Hf Hf Hf Hf O Hf O O Hf Hf Hf O O O O O O Hf Hf O O O O O O O Hf O O Hf O O O O O Hf O Hf O O O O O O O Hf O Hf O Hf Hf O O O Hf O Hf Hf O O O O Ge O O O Th O O Ge O Th O Ge O Ge O Ge O O Ge O", "tags": "111001111100101010001101100110101000101010111000011100101001101101110101111211211211111112111211211121221121112122111221211122121221121121112211111111111111111111111111", "positions_angstrom": [[0.401, 0.408, 11.061], [4.812, 4.976, 10.206], [4.015, 6.11, 12.379], [3.596, 3.694, 6.512], [5.059, 10.08, 8.331], [7.587, 4.634, 12.091], [3.613, 6.216, 13.933], [8.264, 2.113, 15.229], [7.032, 4.626, 15.335], [9.98, 8.168, 11.945], [6.963, 6.134, 8.099], [6.933, 4.547, 8.389], [7.244, 7.534, 10.869], [4.485, 0.013, 5.121], [6.293, 4.013, 12.867], [4.47, 0.942, 7.635], [2.188, 2.515, 12.718], [0.477, 1.61, 7.778], [4.698, 9.013, 7.184], [1.615, 8.083, 6.97], [4.145, 7.624, 14.554], [10.293, 5.782, 9.254], [4.222, 6.594, 6.464], [0.525, 4.283, 11.558], [7.94, 3.773, 10.73], [10.227, 4.294, 7.121], [6.672, 10.283, 8.498], [4.576, 8.83, 10.978], [4.371, 1.169, 12.267], [5.058, 1.201, 6.118], [8.827, 4.651, 13.115], [3.952, 9.093, 5.72], [10.152, 0.128, 9.656], [4.401, 7.62, 5.184], [2.312, 8.982, 5.761], [0.42, 6.954, 6.898], [0.366, 6.866, 11.625], [8.428, 6.353, 7.396], [4.506, 3.52, 9.559], [5.656, 6.439, 7.207], [8.665, 8.28, 11.025], [4.059, 3.789, 8.059], [3.044, 1.728, 11.554], [3.387, 2.781, 10.418], [7.26, 3.271, 9.334], [4.502, 2.638, 5.667], [7.608, 0.792, 7.599], [0.862, 3.185, 7.595], [8.03, 2.126, 8.47], [3.778, 6.056, 10.803], [0.201, 9.6, 11.977], [0.94, 4.947, 10.061], [9.959, 5.845, 7.637], [2.048, 3.235, 6.495], [6.124, 8.576, 11.396], [10.395, 0.1, 8.032], [6.933, 7.153, 9.34], [1.39, 3.783, 9.022], [3.802, 5.15, 5.863], [4.441, 9.939, 9.8], [3.705, 9.158, 12.305], [8.996, 0.065, 7.17], [5.289, 2.649, 14.924], [5.781, 4.097, 14.4], [0.916, 9.347, 7.771], [0.628, 2.946, 12.558], [5.828, 2.613, 9.689], [4.054, 7.516, 10.215], [6.688, 1.162, 6.283], [2.302, 5.71, 10.338], [2.917, 7.122, 7.379], [7.232, 6.166, 11.714], [3.531, 9.969, 20.849], [0.266, 3.624, 16.792], [2.58, 9.101, 18.504], [6.773, 0.204, 24.879], [7.743, 3.293, 19.125], [0.45, 1.034, 15.251], [8.703, 5.98, 23.239], [6.972, 1.709, 20.239], [1.449, 1.018, 17.897], [9.967, 3.94, 22.498], [7.181, 7.437, 15.088], [6.858, 10.242, 20.141], [9.174, 3.984, 15.511], [7.252, 6.286, 19.124], [10.254, 0.531, 18.937], [5.538, 6.081, 20.224], [0.221, 2.365, 21.509], [5.301, 5.78, 23.748], [9.259, 7.533, 21.127], [5.684, 2.353, 21.815], [5.494, 5.017, 17.916], [3.614, 9.371, 23.707], [3.1, 0.635, 19.098], [10.377, 5.877, 21.823], [7.64, 7.558, 22.533], [1.252, 0.721, 20.501], [5.075, 9.594, 16.476], [6.372, 2.517, 17.891], [6.686, 4.781, 24.722], [2.694, 3.853, 17.742], [0.406, 7.481, 23.003], [5.533, 9.822, 23.688], [9.234, 7.949, 15.468], [6.808, 8.272, 20.806], [7.447, 2.646, 22.789], [6.35, 5.98, 22.036], [4.01, 2.167, 20.377], [3.982, 7.318, 21.562], [2.025, 2.443, 22.624], [1.548, 7.928, 20.792], [2.778, 0.515, 22.451], [6.099, 7.851, 23.859], [10.047, 5.453, 19.819], [8.578, 7.826, 19.204], [5.767, 9.856, 14.161], [6.419, 0.236, 22.071], [4.659, 4.067, 22.725], [0.597, 8.476, 16.129], [3.547, 6.512, 24.251], [2.894, 4.074, 21.617], [3.844, 4.922, 20.037], [0.163, 5.773, 13.339], [8.582, 9.237, 23.15], [9.926, 0.772, 22.594], [3.974, 1.668, 17.513], [8.938, 2.367, 24.828], [8.971, 0.933, 17.486], [1.874, 5.606, 22.216], [4.494, 1.258, 23.275], [0.898, 4.664, 18.472], [7.153, 9.079, 18.359], [8.215, 0.896, 23.709], [1.412, 3.598, 20.249], [10.261, 9.22, 21.945], [8.34, 4.023, 23.924], [5.117, 10.3, 18.945], [8.727, 7.152, 17.285], [6.233, 4.0, 20.289], [2.497, 7.639, 23.006], [1.492, 9.57, 22.755], [4.488, 3.51, 18.59], [7.031, 5.929, 16.973], [4.477, 5.034, 14.66], [9.784, 5.884, 15.215], [10.375, 8.908, 18.656], [4.541, 7.666, 19.19], [1.202, 8.174, 17.723], [3.336, 0.606, 14.814], [8.911, 9.993, 20.239], [1.995, 0.663, 10.906], [6.107, 1.135, 16.192], [1.496, 6.495, 18.008], [9.533, 2.331, 19.783], [9.338, 0.787, 15.745], [8.472, 9.842, 15.361], [2.152, 2.234, 15.961], [0.332, 3.571, 14.04], [5.386, 8.733, 18.012], [8.387, 4.324, 17.457], [5.63, 8.299, 15.215], [5.534, 7.338, 16.878], [4.203, 10.391, 13.483], [2.023, 5.991, 14.05], [10.312, 1.718, 11.882], [3.159, 8.278, 20.229], [9.671, 7.726, 13.494]]}, "structure_after_r2SCAN": {"cell_angstrom": [10.5, 10.5, 30.0], "elements": "Si O O Si Si Si Si O O Si Si O Si O O O O O O Si O O Si O O O O Si O Si O Si O O O O O O Si O O O Si O Si O Si Si O Si O Si Si O O Si O O O O O O O Si O Si O O O O O O O O O O Hf O O O O O O Hf Hf O Hf Hf Hf Hf O Hf O O Hf Hf Hf O O O O O O Hf Hf O O O O O O O Hf O O Hf O O O O O Hf O Hf O O O O O O O Hf O Hf O Hf Hf O O O Hf O Hf Hf O O O O Ge O O O Th O O Ge O Th O Ge O Ge O Ge O O Ge O", "tags": "111001111100101010001101100110101000101010111000011100101001101101110101111211211211111112111211211121221121112122111221211122121221121121112211111111111111111111111111", "positions_angstrom": [[0.333, 0.286, 11.064], [4.727, 4.875, 10.26], [3.903, 6.068, 12.378], [3.596, 3.694, 6.512], [5.059, 10.08, 8.331], [7.442, 4.536, 12.091], [3.433, 6.086, 13.911], [8.032, 1.896, 15.192], [6.836, 4.414, 15.3], [9.885, 8.055, 11.992], [6.963, 6.134, 8.099], [6.933, 4.547, 8.389], [7.156, 7.463, 10.91], [4.485, 0.013, 5.121], [6.125, 3.892, 12.815], [4.47, 0.942, 7.635], [2.104, 2.45, 12.663], [0.477, 1.61, 7.778], [4.698, 9.013, 7.184], [1.615, 8.083, 6.97], [3.878, 7.508, 14.554], [10.244, 5.752, 9.255], [4.222, 6.594, 6.464], [0.407, 4.167, 11.534], [7.863, 3.723, 10.729], [10.227, 4.294, 7.121], [6.672, 10.283, 8.498], [4.491, 8.737, 10.927], [4.26, 1.034, 12.274], [5.058, 1.201, 6.118], [8.664, 4.488, 13.13], [3.952, 9.093, 5.72], [10.105, 0.071, 9.642], [4.401, 7.62, 5.184], [2.312, 8.982, 5.761], [0.42, 6.954, 6.898], [0.197, 6.712, 11.647], [8.428, 6.353, 7.396], [4.457, 3.444, 9.557], [5.656, 6.439, 7.207], [8.557, 8.228, 11.106], [4.059, 3.789, 8.059], [2.966, 1.629, 11.529], [3.347, 2.637, 10.366], [7.22, 3.252, 9.314], [4.502, 2.638, 5.667], [7.608, 0.792, 7.599], [0.862, 3.185, 7.595], [8.03, 2.126, 8.47], [3.702, 5.988, 10.803], [0.162, 9.46, 11.962], [0.864, 4.904, 10.084], [9.959, 5.845, 7.637], [2.048, 3.235, 6.495], [6.016, 8.49, 11.414], [10.395, 0.1, 8.032], [6.912, 7.12, 9.359], [1.39, 3.783, 9.022], [3.802, 5.15, 5.863], [4.413, 9.88, 9.78], [3.547, 9.023, 12.215], [8.996, 0.065, 7.17], [5.06, 2.492, 14.856], [5.586, 3.932, 14.344], [0.916, 9.347, 7.771], [0.529, 2.832, 12.532], [5.798, 2.565, 9.642], [4.02, 7.415, 10.15], [6.688, 1.162, 6.283], [2.206, 5.684, 10.39], [2.917, 7.122, 7.379], [7.126, 6.085, 11.739], [3.238, 9.629, 20.829], [0.013, 3.353, 16.782], [2.307, 8.788, 18.481], [6.486, -0.152, 24.863], [7.487, 2.945, 19.098], [0.176, 0.79, 15.231], [8.416, 5.624, 23.222], [6.687, 1.367, 20.217], [1.173, 0.706, 17.883], [9.68, 3.584, 22.481], [6.934, 7.234, 14.996], [6.564, 9.902, 20.136], [8.951, 3.772, 15.494], [6.978, 5.968, 19.113], [9.982, 0.205, 18.929], [5.254, 5.768, 20.205], [-0.06, 2.014, 21.51], [5.013, 5.424, 23.732], [8.971, 7.177, 21.116], [5.39, 2.012, 21.802], [5.187, 4.732, 17.897], [3.326, 9.015, 23.69], [2.825, 0.317, 19.068], [10.09, 5.525, 21.818], [7.352, 7.202, 22.516], [0.965, 0.377, 20.484], [4.878, 9.352, 16.457], [6.093, 2.227, 17.862], [6.398, 4.425, 24.706], [2.431, 3.543, 17.741], [0.118, 7.125, 22.986], [5.246, 9.466, 23.672], [8.948, 7.711, 15.474], [6.522, 7.923, 20.792], [7.16, 2.29, 22.773], [6.059, 5.625, 22.013], [3.726, 1.834, 20.365], [3.702, 6.981, 21.53], [1.738, 2.087, 22.607], [1.269, 7.579, 20.77], [2.49, 0.159, 22.435], [5.811, 7.494, 23.842], [9.785, 5.103, 19.807], [8.3, 7.514, 19.193], [5.552, 9.676, 14.14], [6.131, -0.12, 22.055], [4.372, 3.711, 22.709], [0.315, 8.247, 16.134], [3.259, 6.155, 24.234], [2.607, 3.722, 21.604], [3.577, 4.584, 20.043], [-0.014, 5.618, 13.36], [8.294, 8.881, 23.134], [9.638, 0.416, 22.578], [3.702, 1.368, 17.479], [8.65, 2.011, 24.812], [8.711, 0.695, 17.487], [1.586, 5.25, 22.2], [4.206, 0.901, 23.259], [0.65, 4.356, 18.466], [6.877, 8.766, 18.355], [7.928, 0.54, 23.693], [1.14, 3.247, 20.236], [9.975, 8.866, 21.93], [8.052, 3.667, 23.907], [4.821, 9.982, 18.944], [8.429, 6.867, 17.266], [5.964, 3.67, 20.24], [2.209, 7.283, 22.99], [1.204, 9.214, 22.738], [4.238, 3.192, 18.587], [6.738, 5.629, 16.997], [4.335, 4.924, 14.619], [9.572, 5.676, 15.214], [10.106, 8.583, 18.663], [4.27, 7.355, 19.152], [0.927, 7.874, 17.702], [3.118, 0.385, 14.758], [8.617, 9.645, 20.217], [1.921, 0.557, 10.894], [5.836, 0.91, 16.105], [1.221, 6.193, 17.974], [9.252, 1.985, 19.791], [9.068, 0.56, 15.741], [8.181, 9.617, 15.398], [1.886, 1.953, 15.969], [0.191, 3.4, 14.02], [5.119, 8.443, 17.982], [8.113, 4.019, 17.44], [5.408, 8.096, 15.184], [5.287, 7.072, 16.827], [4.011, 10.215, 13.432], [1.86, 5.795, 14.019], [10.233, 1.584, 11.882], [2.875, 7.944, 20.199], [9.568, 7.611, 13.536]]}, "run_times": ["melt and quench of 2 cells with the learned potential PET-MAD, 64 runs (168 atoms): 2,076 to 5,942 s each on 4 vCPUs (AMD EPYC, Intel Xeon).", "r²SCAN relaxation, 127 runs (168 atoms): 163 to 1,431 s each on 16 vCPUs (AMD EPYC, Intel Xeon).", "HSE06 single point, 4 runs (168 atoms): 518 to 877 s each on 16 vCPUs (AMD EPYC, Intel Xeon)."]}